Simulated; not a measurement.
{"material": "amorphous P₀.₉Nb₀.₁O₂.₅ on monolayer MoSe₂", "family": "amorphous insulators on monolayer channels", "design": {"channel": "MoSe2", "host": "P", "guest": "Nb", "share": 0.1, "nitrogen": 0}, "what": "one cell of amorphous P₀.₉Nb₀.₁O₂.₅", "formula": "Nb3O75P27", "method": "Quenched from the melt with the learned potential PET-MAD, which also gave the vibrations, and relaxed with its cell in r²SCAN (our DFT code). The gap with vibrations is from one snapshot, so its difference from the gap at rest is noisy. A gap is at Γ. It passes over one filled level for every 20 anions, and up to as many empty ones that are spread over fewer than ten atoms. The optical permittivity is from r²SCAN in VASP.", "check_against_measurements": {"summary": "This method failed its check, against 20 barriers for holes by photoemission on MoS₂ and WS₂ of one or more layers. A change of insulator was 1.31 eV off (root mean square), where 0.5 was allowed and predicting no change gives 1.28. The values were 1.0 eV off, and the worst, one each of TiO₂ and ZnO, 2.5 eV. Three changes of channel on silica were 0.95 eV off, against 0.57. Six conduction edges by internal photoemission were from 0.4 eV too low to 1.4 eV too high. These figures are from before hydrogen was tethered to the anions in the melt. The channel's gap, which the barrier for electrons subtracts, is unchecked, as are the density, the permittivity and the bonds.", "properties": {}}, "caveats": ["By our own rule, a cell is partly crystallised if its cations' strongest Bragg peak is over half a perfect crystal's. Glassy ones have 0.15 to 0.4 of it, and some lie between.", "The hybrid's gaps of these glasses can miss those of real films by about 2 eV either way. Silica's is 9.9 eV against a measured 8.9 (Afanas'ev and Stesmans, 2000)."], "quench_ps": 14.4, "partly_crystallised": false, "density_g_cm3": 1.999, "optical_permittivity_zz": 2.027, "gap_ev": {"r2scan": 3.573, "hse06": 4.872, "dielectric_dependent_pbe0": 8.247, "dielectric_dependent_pbe0_with_vibrations": 7.66}, "cations": {"Nb": {"anions_around": 6.0, "median_bond_angstrom": 2.029}, "P": {"anions_around": 4.0, "median_bond_angstrom": 1.569}}, "largest_force_left_ev_angstrom": 0.057, "structure_from_learned_potential": {"lattice_angstrom": [[12.642, 0.0, 0.0], [0.0, 12.642, 0.0], [0.0, 0.0, 12.642]], "sites_fractional": [["O", 0.7615, 0.1346, 0.2572], ["Nb", 0.7649, 0.8329, 0.6692], ["P", 0.5158, 0.7258, 0.002], ["O", 0.3431, 0.6005, 0.4299], ["P", 0.8404, 0.5782, 0.0041], ["P", 0.7019, 0.5294, 0.5442], ["O", 0.5955, 0.191, 0.0956], ["O", 0.7259, 0.8833, 0.9462], ["O", 0.8158, 0.7154, 0.9985], ["O", 0.6365, 0.2509, 0.4157], ["O", 0.0436, 0.3848, 0.5439], ["O", 0.5049, 0.6567, 0.7102], ["O", 0.3127, 0.5794, 0.0277], ["P", 0.902, 0.9744, 0.5151], ["O", 0.9246, 0.8455, 0.2572], ["O", 0.4537, 0.4205, 0.3916], ["Nb", 0.3083, 0.4667, 0.3673], ["P", 0.6871, 0.1939, 0.0098], ["P", 0.8695, 0.3765, 0.3233], ["P", 0.7176, 0.3035, 0.4919], ["O", 0.4668, 0.7254, 0.5229], ["O", 0.965, 0.7475, 0.4172], ["O", 0.1973, 0.4145, 0.7849], ["O", 0.5172, 0.6808, 0.107], ["O", 0.911, 0.0203, 0.4054], ["P", 0.2565, 0.5094, 0.1103], ["P", 0.0549, 0.5107, 0.9925], ["O", 0.066, 0.0213, 0.7399], ["O", 0.3077, 0.3697, 0.492], ["O", 0.1544, 0.4819, 0.4001], ["O", 0.2974, 0.3409, 0.2721], ["O", 0.8181, 0.5389, 0.8982], ["O", 0.7601, 0.5254, 0.6421], ["O", 0.4166, 0.9066, 0.1615], ["O", 0.1573, 0.7995, 0.6987], ["P", 0.9418, 0.7309, 0.2922], ["O", 0.6422, 0.3433, 0.2186], ["P", 0.9857, 0.673, 0.5144], ["P", 0.43, 0.3471, 0.4921], ["O", 0.5595, 0.0627, 0.4323], ["O", 0.7253, 0.929, 0.3141], ["O", 0.0086, 0.922, 0.5591], ["O", 0.2987, 0.7984, 0.4378], ["P", 0.9827, 0.9729, 0.6796], ["P", 0.1901, 0.5266, 0.8027], ["O", 0.2865, 0.5392, 0.2212], ["O", 0.9711, 0.5954, 0.019], ["O", 0.494, 0.3612, 0.5861], ["O", 0.8237, 0.681, 0.2924], ["P", 0.3275, 0.2972, 0.1622], ["O", 0.6085, 0.9365, 0.103], ["O", 0.6909, 0.9344, 0.7098], ["O", 0.293, 0.1936, 0.1306], ["O", 0.2971, 0.5875, 0.831], ["O", 0.1372, 0.5291, 0.0918], ["P", 0.5498, 0.6793, 0.6073], ["O", 0.4412, 0.228, 0.4451], ["P", 0.5602, 0.269, 0.188], ["P", 0.0492, 0.4518, 0.4518], ["O", 0.648, 0.7508, 0.5997], ["O", 0.0282, 0.4004, 0.9802], ["O", 0.7986, 0.5455, 0.1068], ["P", 0.3823, 0.5619, 0.9197], ["O", 0.9802, 0.5588, 0.4618], ["O", 0.1075, 0.6824, 0.5384], ["O", 0.4626, 0.0379, 0.0031], ["O", 0.763, 0.5943, 0.4524], ["O", 0.2837, 0.3922, 0.0849], ["O", 0.7438, 0.2553, 0.5912], ["O", 0.8121, 0.4794, 0.3018], ["P", 0.541, 0.1694, 0.3982], ["O", 0.5868, 0.5754, 0.5416], ["P", 0.843, 0.1879, 0.1866], ["O", 0.0185, 0.6636, 0.2402], ["O", 0.6809, 0.422, 0.4817], ["O", 0.7947, 0.2146, 0.0751], ["O", 0.6982, 0.0703, 0.9809], ["O", 0.6753, 0.2615, 0.9198], ["O", 0.7648, 0.7503, 0.8065], ["O", 0.906, 0.8922, 0.7268], ["O", 0.6255, 0.7115, 0.9373], ["O", 0.8119, 0.8955, 0.5261], ["O", 0.823, 0.3103, 0.4141], ["P", 0.1768, 0.7014, 0.644], ["P", 0.7067, 0.9623, 0.0408], ["Nb", 0.8379, 0.979, 0.2663], ["O", 0.4867, 0.8428, 0.9808], ["O", 0.804, 0.9618, 0.109], ["O", 0.9861, 0.4012, 0.3483], ["O", 0.5236, 0.1848, 0.2737], ["O", 0.9139, 0.6957, 0.6017], ["O", 0.1491, 0.595, 0.706], ["O", 0.8729, 0.3074, 0.2235], ["P", 0.7359, 0.7604, 0.9205], ["P", 0.3471, 0.7092, 0.4898], ["O", 0.9379, 0.1186, 0.1852], ["O", 0.4534, 0.321, 0.1503], ["P", 0.4713, 0.9426, 0.0672], ["O", 0.4408, 0.6702, 0.9176], ["P", 0.7479, 0.5897, 0.3269], ["O", 0.6411, 0.5905, 0.2882], ["O", 0.9005, 0.0548, 0.611], ["O", 0.2912, 0.6767, 0.6013], ["O", 0.4381, 0.4627, 0.9169], ["O", 0.1168, 0.5671, 0.8971]]}, "structure_after_r2scan": {"lattice_angstrom": [[12.28, 0.396, -0.211], [0.396, 12.194, 0.344], [-0.211, 0.344, 12.871]], "sites_fractional": [["O", 0.7758, 0.1283, 0.2458], ["Nb", 0.7653, 0.8426, 0.6503], ["P", 0.5093, 0.7621, 0.9831], ["O", 0.3355, 0.6041, 0.4374], ["P", 0.8195, 0.5951, 0.0102], ["P", 0.703, 0.5105, 0.547], ["O", 0.5986, 0.2047, 0.1013], ["O", 0.7293, 0.9187, 0.9171], ["O", 0.7908, 0.7363, 0.9968], ["O", 0.6437, 0.2235, 0.4264], ["O", 0.0698, 0.352, 0.5539], ["O", 0.5088, 0.6587, 0.7177], ["O", 0.3122, 0.6051, 0.0418], ["P", 0.9179, 0.9613, 0.4903], ["O", 0.9361, 0.8172, 0.2427], ["O", 0.4542, 0.4139, 0.3998], ["Nb", 0.3034, 0.4703, 0.3734], ["P", 0.6836, 0.2272, 0.0126], ["P", 0.8729, 0.3625, 0.3328], ["P", 0.7238, 0.2814, 0.4977], ["O", 0.4609, 0.7252, 0.5285], ["O", 0.9628, 0.7285, 0.4174], ["O", 0.2224, 0.3827, 0.8351], ["O", 0.545, 0.7126, 0.0839], ["O", 0.9326, 0.9945, 0.3777], ["P", 0.2474, 0.5339, 0.1181], ["P", 0.046, 0.519, 0.9943], ["O", 0.0837, 0.0143, 0.7114], ["O", 0.3089, 0.3597, 0.4966], ["O", 0.1502, 0.4805, 0.4112], ["O", 0.2901, 0.3476, 0.2792], ["O", 0.7671, 0.5532, 0.9189], ["O", 0.7787, 0.4933, 0.6349], ["O", 0.4157, 0.9649, 0.1409], ["O", 0.1417, 0.7613, 0.7188], ["P", 0.9369, 0.7026, 0.2962], ["O", 0.6447, 0.3422, 0.2355], ["P", 0.9778, 0.6558, 0.5218], ["P", 0.4336, 0.3281, 0.495], ["O", 0.5649, 0.0326, 0.432], ["O", 0.7358, 0.9171, 0.2902], ["O", 0.0216, 0.8976, 0.5487], ["O", 0.2758, 0.807, 0.4538], ["P", 0.9953, 0.9695, 0.6554], ["P", 0.203, 0.5001, 0.8248], ["O", 0.2732, 0.5579, 0.229], ["O", 0.953, 0.6098, 0.9885], ["O", 0.5042, 0.3276, 0.5873], ["O", 0.8098, 0.6788, 0.2994], ["P", 0.3223, 0.3075, 0.172], ["O", 0.6085, 0.9533, 0.0704], ["O", 0.6804, 0.9504, 0.6742], ["O", 0.2905, 0.2029, 0.1401], ["O", 0.3023, 0.5738, 0.8508], ["O", 0.1264, 0.5625, 0.0863], ["P", 0.5512, 0.6757, 0.6149], ["O", 0.4425, 0.2109, 0.4411], ["P", 0.5637, 0.2704, 0.1991], ["P", 0.0542, 0.4306, 0.4664], ["O", 0.6509, 0.7435, 0.5995], ["O", 0.0265, 0.4043, 0.0121], ["O", 0.812, 0.5638, 0.1206], ["P", 0.3893, 0.5769, 0.9438], ["O", 0.9701, 0.534, 0.4865], ["O", 0.1029, 0.6571, 0.5521], ["O", 0.4632, 0.0836, 0.9701], ["O", 0.7477, 0.5871, 0.4542], ["O", 0.2744, 0.4116, 0.0946], ["O", 0.7586, 0.2329, 0.598], ["O", 0.809, 0.4719, 0.3136], ["P", 0.5467, 0.1471, 0.4], ["O", 0.5846, 0.5614, 0.5607], ["P", 0.8555, 0.1895, 0.1799], ["O", 0.0073, 0.6121, 0.2634], ["O", 0.6778, 0.4054, 0.4832], ["O", 0.7967, 0.2393, 0.0759], ["O", 0.7019, 0.1061, 0.9701], ["O", 0.6575, 0.3122, 0.9332], ["O", 0.7717, 0.7686, 0.7975], ["O", 0.9072, 0.9045, 0.7068], ["O", 0.6051, 0.7657, 0.8992], ["O", 0.8168, 0.898, 0.5078], ["O", 0.8263, 0.2873, 0.4174], ["P", 0.1749, 0.6713, 0.6564], ["P", 0.7096, 0.9853, 0.0172], ["Nb", 0.8502, 0.9636, 0.2428], ["O", 0.4533, 0.8788, 0.9678], ["O", 0.8098, 0.9663, 0.0884], ["O", 0.9909, 0.3825, 0.3665], ["O", 0.5339, 0.1726, 0.2769], ["O", 0.9023, 0.6904, 0.6005], ["O", 0.1702, 0.5509, 0.7107], ["O", 0.8842, 0.3029, 0.2319], ["P", 0.727, 0.7896, 0.9012], ["P", 0.3367, 0.7106, 0.5003], ["O", 0.9539, 0.1163, 0.1678], ["O", 0.4499, 0.3306, 0.1662], ["P", 0.4643, 0.987, 0.0416], ["O", 0.4262, 0.6952, 0.9174], ["P", 0.7347, 0.5848, 0.3308], ["O", 0.6253, 0.5888, 0.2877], ["O", 0.922, 0.0568, 0.568], ["O", 0.2922, 0.6658, 0.6112], ["O", 0.4657, 0.4838, 0.9658], ["O", 0.1107, 0.5549, 0.893]]}, "run_times": ["r²SCAN and HSE06 on the channel in our DFT code, 2 runs (3 to 12 atoms): 10 to 58 s each on 16 vCPUs (AMD EPYC).", "melt, quench and vibrations of the glass with PET-MAD, 6 runs (105 atoms): 2,076 to 3,043 s each on 4 vCPUs (AMD EPYC).", "r²SCAN relaxation of the glass in our DFT code, 6 runs (105 atoms): 503 to 1,063 s each on 16 vCPUs (AMD EPYC, Intel Xeon).", "levels of the glass in our DFT code, once with HSE06 and twice with dielectric-dependent PBE0, 6 runs (105 atoms): 266 to 417 s each on 16 vCPUs (AMD EPYC, Intel Xeon).", "melt and quench of the film with PET-MAD, 16 runs (145 atoms): 1,840 to 4,997 s each on 4 vCPUs (AMD EPYC).", "relaxation of the sheet on the film with PET-MAD and D3, 16 runs (181 atoms): 551 to 871 s each on 4 vCPUs (AMD EPYC).", "r²SCAN+rVV10 relaxation of the stack in our DFT code, 16 runs (181 atoms): 89 to 230 s each on 16 vCPUs (AMD EPYC, Intel Xeon)."]}